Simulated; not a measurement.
{"material": "amorphous SiO₂/largely crystalline HfO₂ with an oxide layer of Ho", "family": "dipole layers between amorphous silica and largely crystalline hafnia", "design": {"dopant": "Ho", "codopant": null, "share": 50}, "added_cations_1e14_per_cm2": {"Ho": 7.26}, "method": "Learned potentials made this structure. NEP89 quenched the two films, and PET-MAD relaxed them, and then, with every mass set to 25 u, melted the middle of the stack at 5000 K, held it at 3200 K for 4.5 ps, cooled it to 1400 K in 9 ps and then to 100 K, and relaxed it. r²SCAN in our DFT code at 500 eV (PAW, Γ point, dipole correction) then relaxed it for up to 12 steps, towards 0.12 eV/Å. Atoms tagged 0 stayed where the potentials put them, and those tagged 2 moved as one body. The undoped stacks' and crystalline oxides' values were calculated beforehand in our DFT code, with the same PAW files. A threshold shift is the vacuum step of a blank, which is the same stack with a layer of HfO₂, less this stack's. The learned potential is poor for open 4f shells, so it melted Y in place of Ho, and only the DFT relaxation tells the two apart. There Ho is trivalent, with its 4f electrons held in the core, so their levels are left out of the gap.", "check_against_measurements": "This method missed its check: for six elements, differences between mean shifts were 0.32 V off, where 0.25 was allowed and predicting no change gives 0.44. That supports a large change's direction, and not its size. The other quantities are unchecked. No measured shift was compared for Ho.", "limits": "There is no silicon channel, gate metal or fixed charge, and the layer was put at the interface by hand. The potentials have no explicit long-range electrostatics. PET-MAD's energies favour large dipoles more than r²SCAN's do, so it probably exaggerates differences between layers. The slab's free faces can set its gap. The melt's height is fixed by an assumed volume for each oxide, which the added thickness mostly repeats.", "note": "This is one small glass. Its step scatters from glass to glass by 0.6 to 1.2 V, depending on the layer, so only the mean of many is a prediction. A state's shares are as our DFT code divides it among the atoms, and another division would give other shares.", "caution": "Some of these results are doubtful; see the notes after them.", "zero_of_the_shifts": "The blank only adds HfO₂ to HfO₂, which should shift nothing, yet its vacuum step lies 0.26 ± 0.05 V from that of the stack with no layer, for an unknown cause. So the zero of these shifts is unsure by about that much, and those from the blank were mostly more negative than the measured ones.", "threshold_shift_of_all_cells_V": {"mean": -0.288, "standard_error": 0.065, "cells": 128, "mean_from_the_stack_with_no_layer": -0.023}, "r2SCAN": {"vacuum_step_hafnia_less_silica_eV": -0.638, "slab_gap_eV": 4.089, "highest_filled_state_shares": {"O": 0.94, "Si": 0.03, "Hf": 0.02, "Ho": 0.01}, "lowest_empty_state_shares": {"O": 0.49, "Si": 0.03, "Hf": 0.42, "Ho": 0.06}, "threshold_shift_V": -0.369, "largest_force_left_eV_per_angstrom": 0.108, "dopants": {"Ho": {"effective_coordination_number": 5.11, "oxygen_bond_angstrom": 2.237, "share_of_its_oxygens_on_Si": 0.38, "share_of_its_oxygens_on_Hf": 0.62}}, "Si_O_Si_bridges": 42, "oxygens_on_one_Si": 12, "O_O_bonds": 0}, "structure_from_the_learned_potentials": {"cell_angstrom": [10.5, 10.5, 29.0], "elements": "O Si O Si O O O O O O Si O Si O O O O Si O Si O O O Si O O Si O O O O Si Si Si O O Si O Si O O O O O O O Si Si Si O Si O Si Si O Si O O O O Si O Si Si O O O O O O Si O O Hf O O Hf Hf Hf Hf O Hf O O Hf O Hf Hf Hf Hf O Hf O O O Hf O O Hf Hf O O O O O O O O O O O Hf Hf O O O O O Hf O Hf Hf O Hf Hf O O O Hf O O O O O O O Hf O O O O O O O Ho Ho O O Ho Ho O O Ho O O O O O Ho O O Ho O Ho", "tags": "01110011101001001010010001100110000011100011000111010000011110111111101121121222211212222111122112211222212212121121222121121112222112111112121111111111111111111111", "positions_angstrom": [[3.092, 1.121, 7.493], [10.327, 8.284, 11.84], [4.826, 6.271, 10.135], [5.898, 7.793, 14.122], [2.183, 6.984, 5.702], [3.866, 6.94, 7.742], [1.721, 2.13, 9.609], [0.818, 7.755, 10.63], [2.471, 0.578, 11.616], [9.058, 6.115, 8.411], [3.236, 10.028, 10.581], [5.565, 9.463, 7.334], [1.804, 0.98, 8.458], [10.487, 5.401, 10.232], [3.583, 2.873, 5.679], [0.832, 9.074, 6.34], [9.092, 1.424, 10.158], [8.568, 6.41, 6.9], [2.249, 10.106, 9.277], [7.041, 9.083, 7.896], [3.903, 4.361, 7.976], [9.566, 9.602, 11.228], [1.005, 6.893, 8.013], [4.42, 4.039, 6.462], [9.868, 6.897, 6.011], [3.072, 6.322, 12.283], [6.292, 0.237, 10.215], [9.535, 0.22, 5.332], [8.294, 2.97, 7.961], [0.831, 2.799, 12.019], [3.599, 8.535, 11.04], [8.001, 0.454, 5.865], [0.483, 0.132, 6.067], [3.167, 1.306, 5.888], [6.786, 10.088, 5.127], [8.024, 4.979, 6.278], [4.36, 3.462, 12.852], [7.782, 6.31, 10.594], [8.862, 5.432, 9.863], [7.524, 7.674, 7.142], [7.779, 2.079, 5.686], [0.487, 0.898, 7.514], [6.891, 9.386, 9.487], [9.175, 1.317, 12.801], [7.997, 10.326, 7.394], [5.934, 3.531, 6.668], [3.774, 6.914, 6.098], [8.067, 2.493, 9.471], [2.108, 2.127, 11.206], [9.362, 7.119, 12.411], [7.532, 3.424, 6.61], [5.638, 4.355, 12.523], [3.947, 5.738, 8.849], [5.308, 9.598, 5.738], [4.627, 8.132, 5.386], [0.841, 7.464, 6.489], [4.285, 0.281, 5.32], [6.644, 1.691, 9.543], [4.707, 0.218, 10.361], [0.417, 8.753, 13.298], [8.807, 0.481, 11.453], [4.343, 5.45, 5.634], [1.06, 6.491, 9.59], [4.235, 7.076, 11.505], [8.282, 3.916, 10.193], [3.241, 4.07, 13.921], [3.359, 3.112, 11.539], [2.476, 5.722, 9.635], [7.157, 0.267, 11.647], [1.712, 0.873, 5.255], [9.977, 2.758, 13.044], [9.097, 4.064, 12.834], [3.781, 3.058, 21.866], [9.81, 7.518, 14.47], [2.093, 1.184, 16.361], [8.982, 8.304, 23.821], [1.124, 8.461, 17.714], [10.278, 3.053, 23.449], [2.367, 8.306, 22.348], [5.03, 3.054, 23.451], [6.502, 10.054, 22.059], [3.7, 6.295, 16.464], [4.903, 6.908, 15.029], [9.031, 6.553, 21.863], [9.273, 10.108, 19.664], [8.981, 1.306, 23.821], [10.278, 6.553, 23.449], [10.28, 10.053, 23.45], [7.616, 1.304, 22.345], [1.525, 4.58, 18.296], [2.699, 8.33, 20.258], [4.076, 3.04, 19.869], [4.9, 4.513, 16.662], [9.03, 10.052, 21.864], [3.733, 8.306, 23.824], [6.563, 8.304, 18.645], [2.629, 10.001, 18.283], [3.732, 4.81, 23.825], [2.366, 4.807, 22.349], [3.792, 6.645, 19.77], [5.232, 9.716, 17.956], [0.923, 4.804, 23.871], [3.732, 1.307, 23.824], [8.982, 4.805, 23.822], [1.253, 6.556, 22.06], [5.158, 1.32, 16.158], [9.032, 3.054, 21.863], [6.175, 8.303, 23.869], [10.455, 1.34, 19.928], [6.504, 3.053, 22.06], [2.7, 8.145, 16.331], [5.03, 10.053, 23.45], [1.512, 1.269, 18.546], [7.901, 8.319, 20.264], [6.174, 1.303, 23.872], [10.285, 4.999, 19.243], [1.253, 3.054, 22.062], [1.253, 10.056, 22.061], [7.617, 4.804, 22.346], [7.961, 1.282, 20.121], [2.365, 1.305, 22.349], [9.086, 6.547, 19.757], [10.338, 8.14, 19.332], [7.616, 8.304, 22.346], [4.037, 10.002, 19.76], [2.548, 4.776, 20.17], [5.122, 1.409, 19.45], [3.781, 10.055, 21.865], [5.029, 6.553, 23.449], [6.502, 6.553, 22.058], [3.782, 6.557, 21.865], [0.388, 5.986, 14.452], [0.093, 10.364, 17.898], [0.924, 8.304, 23.873], [0.196, 2.843, 17.888], [2.685, 1.252, 20.253], [9.114, 3.021, 19.62], [7.934, 4.78, 20.224], [2.274, 6.562, 18.308], [0.924, 1.303, 23.873], [5.206, 8.291, 20.124], [6.174, 4.803, 23.871], [7.776, 6.696, 18.203], [7.879, 9.831, 18.226], [6.502, 4.898, 18.086], [10.123, 1.472, 16.103], [5.548, 7.394, 12.51], [7.473, 7.289, 14.292], [7.457, 5.597, 12.52], [6.455, 0.9, 14.313], [5.069, 4.754, 19.695], [2.83, 2.956, 18.276], [1.536, 5.056, 12.96], [4.804, 2.106, 13.638], [5.616, 9.368, 14.507], [4.988, 6.859, 18.014], [10.331, 8.14, 16.309], [7.793, 3.088, 18.112], [3.548, 2.962, 15.835], [2.242, 4.825, 16.437], [0.147, 2.704, 14.495], [6.712, 1.14, 17.785], [8.002, 1.15, 15.814], [3.79, 10.05, 16.281]]}, "structure_after_r2SCAN": {"cell_angstrom": [10.5, 10.5, 29.0], "elements": "O Si O Si O O O O O O Si O Si O O O O Si O Si O O O Si O O Si O O O O Si Si Si O O Si O Si O O O O O O O Si Si Si O Si O Si Si O Si O O O O Si O Si Si O O O O O O Si O O Hf O O Hf Hf Hf Hf O Hf O O Hf O Hf Hf Hf Hf O Hf O O O Hf O O Hf Hf O O O O O O O O O O O Hf Hf O O O O O Hf O Hf Hf O Hf Hf O O O Hf O O O O O O O Hf O O O O O O O Ho Ho O O Ho Ho O O Ho O O O O O Ho O O Ho O Ho", "tags": "01110011101001001010010001100110000011100011000111010000011110111111101121121222211212222111122112211222212212121121222121121112222112111112121111111111111111111111", "positions_angstrom": [[3.092, 1.121, 7.493], [10.352, 8.116, 11.836], [4.925, 6.217, 10.049], [6.128, 7.382, 13.986], [2.183, 6.984, 5.702], [3.866, 6.94, 7.742], [1.722, 2.092, 9.632], [0.918, 7.717, 10.635], [2.502, 0.455, 11.607], [9.058, 6.115, 8.411], [3.3, 9.968, 10.528], [5.565, 9.463, 7.334], [1.804, 0.98, 8.458], [10.554, 5.345, 10.154], [3.583, 2.873, 5.679], [0.832, 9.074, 6.34], [9.129, 1.25, 10.076], [8.568, 6.41, 6.9], [2.284, 10.082, 9.245], [7.041, 9.083, 7.896], [3.903, 4.361, 7.976], [9.526, 9.382, 11.195], [1.005, 6.893, 8.013], [4.42, 4.039, 6.462], [9.868, 6.897, 6.011], [3.298, 6.315, 12.257], [6.319, 0.228, 10.212], [9.535, 0.22, 5.332], [8.294, 2.97, 7.961], [0.907, 2.701, 12.046], [3.779, 8.498, 10.968], [8.001, 0.454, 5.865], [0.483, 0.132, 6.067], [3.167, 1.306, 5.888], [6.786, 10.088, 5.127], [8.024, 4.979, 6.278], [4.555, 3.193, 12.776], [7.772, 6.131, 10.559], [8.93, 5.36, 9.832], [7.524, 7.674, 7.142], [7.779, 2.079, 5.686], [0.487, 0.898, 7.514], [6.897, 9.368, 9.483], [9.366, 1.071, 12.717], [7.997, 10.326, 7.394], [5.934, 3.531, 6.668], [3.774, 6.914, 6.098], [8.152, 2.417, 9.464], [2.143, 2.001, 11.212], [9.505, 6.819, 12.26], [7.532, 3.424, 6.61], [5.83, 3.997, 12.308], [3.947, 5.738, 8.849], [5.308, 9.598, 5.738], [4.627, 8.132, 5.386], [0.841, 7.464, 6.489], [4.285, 0.281, 5.32], [6.696, 1.681, 9.565], [4.73, 0.249, 10.328], [0.356, 8.551, 13.343], [8.868, 0.315, 11.388], [4.343, 5.45, 5.634], [1.096, 6.476, 9.577], [4.428, 7.034, 11.423], [8.487, 3.796, 10.23], [3.556, 3.926, 13.871], [3.404, 2.983, 11.533], [2.512, 5.705, 9.664], [7.202, 0.193, 11.635], [1.712, 0.873, 5.255], [10.083, 2.523, 13.114], [9.06, 3.722, 12.989], [4.068, 2.234, 21.515], [9.947, 7.001, 14.349], [2.289, 0.403, 16.009], [9.268, 7.48, 23.469], [1.458, 7.653, 17.503], [10.565, 2.229, 23.098], [2.654, 7.481, 21.997], [5.317, 2.229, 23.099], [6.788, 9.229, 21.707], [3.942, 5.513, 16.093], [5.207, 6.372, 14.812], [9.317, 5.728, 21.512], [9.535, 9.28, 19.318], [9.268, 0.482, 23.469], [10.565, 5.728, 23.097], [10.566, 9.228, 23.098], [7.902, 0.479, 21.994], [1.764, 3.777, 17.991], [2.96, 7.523, 19.876], [4.327, 2.22, 19.516], [5.118, 3.765, 16.327], [9.317, 9.228, 21.512], [4.019, 7.482, 23.473], [6.817, 7.493, 18.281], [2.898, 9.244, 17.954], [4.018, 3.986, 23.473], [2.652, 3.982, 21.998], [4.084, 5.83, 19.419], [5.482, 8.932, 17.606], [1.209, 3.98, 23.52], [4.018, 0.482, 23.472], [9.268, 3.981, 23.47], [1.54, 5.731, 21.708], [5.332, 0.688, 15.943], [9.318, 2.23, 21.511], [6.462, 7.478, 23.517], [10.711, 0.524, 19.63], [6.79, 2.229, 21.709], [2.943, 7.385, 16.049], [5.316, 9.228, 23.098], [1.737, 0.474, 18.237], [8.148, 7.496, 19.905], [6.461, 0.479, 23.52], [10.521, 4.201, 18.883], [1.539, 2.23, 21.71], [1.54, 9.231, 21.709], [7.903, 3.979, 21.994], [8.211, 0.459, 19.745], [2.652, 0.481, 21.998], [9.33, 5.74, 19.408], [10.61, 7.327, 19.077], [7.902, 7.48, 21.994], [4.316, 9.2, 19.418], [2.818, 3.947, 19.83], [5.389, 0.59, 19.145], [4.068, 9.231, 21.514], [5.316, 5.729, 23.098], [6.788, 5.729, 21.707], [4.068, 5.732, 21.513], [0.64, 5.558, 14.105], [0.356, 9.552, 17.606], [1.21, 7.48, 23.521], [0.402, 2.009, 17.583], [2.951, 0.456, 19.912], [9.35, 2.211, 19.264], [8.192, 3.967, 19.874], [2.567, 5.744, 17.991], [1.21, 0.479, 23.522], [5.477, 7.488, 19.779], [6.461, 3.978, 23.52], [8.015, 5.872, 17.848], [8.135, 9.013, 17.875], [6.743, 4.092, 17.743], [10.368, 0.668, 15.782], [5.791, 7.193, 12.357], [7.691, 6.876, 14.167], [7.583, 5.232, 12.426], [6.575, 0.458, 14.17], [5.333, 3.926, 19.339], [3.077, 2.146, 17.914], [1.93, 4.832, 12.689], [4.893, 1.782, 13.516], [5.786, 8.926, 14.384], [5.242, 6.054, 17.672], [10.563, 7.328, 16.193], [7.994, 2.283, 17.788], [3.694, 2.261, 15.549], [2.42, 4.057, 16.152], [0.286, 2.266, 14.515], [6.962, 0.324, 17.511], [8.206, 0.41, 15.538], [3.996, 9.329, 15.973]]}, "notes_on_the_results": {"known_limit": "Where our DFT code holds a lanthanide's 4f shell in the core, it uses pslibrary's PAW files with an added f projector. That projector was set by agreement with VASP, so a repeat in VASP isn't wholly independent. "}, "run_times": ["melt and quench of 2 cells with the learned potential PET-MAD, 64 runs (164 atoms): 2,412 to 5,199 s each on 4 vCPUs (AMD EPYC, Intel Xeon).", "r²SCAN relaxation in our DFT code, 128 runs (164 atoms): 117 to 1,041 s each on 16 vCPUs (AMD EPYC, Intel Xeon).", "HSE06 single point in our DFT code, 4 runs (164 atoms): 493 to 879 s each on 16 vCPUs (AMD EPYC, Intel Xeon)."]}